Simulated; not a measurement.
{"material": "amorphous Ti₀.₉Zr₀.₁O₁.₇₁N₀.₁₉ on SiGe", "family": "amorphous insulators on silicon, germanium and other cubic channels", "design": {"channel": "SiGe", "host": "Ti", "guest": "Zr", "share": 0.1, "nitrogen": 0.1}, "what": "one cell of amorphous Ti₀.₉Zr₀.₁O₁.₇₁N₀.₁₉", "formula": "Ti32Zr4N6O63", "method": "Quenched from the melt with the learned potential PET-MAD, which also gave the vibrations, and relaxed with its cell in r²SCAN (our DFT code). The gap with vibrations is from one snapshot, so its difference from the gap at rest is noisy. A gap is at Γ. It passes over one filled level for every 20 anions, and up to as many empty ones that are spread over fewer than ten atoms. The number of empty levels that are passed over is 0 in r²SCAN, 0 in HSE06, and in dielectric-dependent PBE0 0 at rest and 1 in the snapshot. So those four gaps may not all end on the same level. With no empty level passed over in each, and the same filled ones, the gaps would be 3.02, 4.08, 4.49 and 4.22 eV. Our DFT code is version 0.2.0, and VASP is version 6.6.1, in our patched build r10. PET-MAD gives forces in two ways, as the gradient of its energy and by a quicker direct prediction, which needn't agree with it. This cell was quenched with the gradient, and the glasses in the method's own check against measurements with the direct forces. The optical permittivity is from r²SCAN in VASP.", "check_against_measurements": {"summary": "This method failed its check, against internal photoemission from one group on 12 channels and photoemission from seven groups on silicon. Between channels, a change in the insulator's conduction edge over the channel's valence edge was 0.68 eV off (root mean square), where 0.5 was allowed and predicting no change gives 0.70. A change of insulator was 0.69 eV off for electrons, against 0.64, and 0.87 for holes, against 0.92. Without silica, both were about twice as far off as predicting no change. Against internal photoemission, the conduction edges of insulators other than silica lay 0.5 eV too low on silicon, on average, and 0.5 eV too high on germanium. Barriers for holes were 0.7 eV too high on average, and Al₂O₃'s and HfO₂'s on silicon 0.9 to 2.3 eV too high. Nine of the alloy channels weren't compared, SiGe among them. The channel's gap, which the barrier for electrons subtracts, is unchecked, as are the density, the permittivity and the bonds.", "properties": {}}, "caveats": ["By our own rule, a cell is partly crystallised if its cations' strongest Bragg peak is over half a perfect crystal's. Glassy ones have 0.15 to 0.4 of it, and some lie between.", "The hybrid's gaps of these glasses can miss those of real films by about 2 eV either way. Silica's is 9.9 eV against a measured 8.9 (Afanas'ev and Stesmans, 2000)."], "quench_ps": 14.1, "partly_crystallised": false, "density_g_cm3": 3.519, "optical_permittivity_zz": 4.747, "gap_ev": {"r2scan": 3.023, "hse06": 4.079, "dielectric_dependent_pbe0": 4.489, "dielectric_dependent_pbe0_with_vibrations": 4.231}, "cations": {"Ti": {"anions_around": 5.219, "median_bond_angstrom": 1.926}, "Zr": {"anions_around": 6.5, "median_bond_angstrom": 2.139}}, "largest_force_left_ev_angstrom": 0.02, "structure_from_learned_potential": {"lattice_angstrom": [[11.188, 0.0, 0.0], [0.0, 11.188, 0.0], [0.0, 0.0, 11.188]], "sites_fractional": [["O", 0.0279, 0.7122, 0.7044], ["Ti", 0.1228, 0.4073, 0.0636], ["Ti", 0.5186, 0.1253, 0.8406], ["Zr", 0.2426, 0.2552, 0.4854], ["Ti", 0.01, 0.6948, 0.0223], ["Ti", 0.9614, 0.1719, 0.4653], ["O", 0.9753, 0.0159, 0.5366], ["O", 0.6355, 0.3133, 0.6291], ["O", 0.1011, 0.7502, 0.1552], ["N", 0.5325, 0.0418, 0.2284], ["O", 0.4534, 0.6161, 0.0422], ["O", 0.6347, 0.8325, 0.5533], ["O", 0.4655, 0.3623, 0.0802], ["Ti", 0.6251, 0.516, 0.3266], ["O", 0.3381, 0.8197, 0.8778], ["Ti", 0.2009, 0.5528, 0.3434], ["Ti", 0.36, 0.7371, 0.7277], ["Ti", 0.2548, 0.1841, 0.9556], ["Ti", 0.6377, 0.7648, 0.3693], ["Ti", 0.8731, 0.6986, 0.6404], ["O", 0.6567, 0.2073, 0.8407], ["O", 0.8425, 0.3834, 0.7451], ["O", 0.7877, 0.0846, 0.1391], ["O", 0.2002, 0.0417, 0.9033], ["N", 0.257, 0.8419, 0.6539], ["Ti", 0.6429, 0.9366, 0.6935], ["Ti", 0.5121, 0.8441, 0.9251], ["O", 0.0803, 0.5549, 0.9957], ["O", 0.1961, 0.6287, 0.4942], ["Zr", 0.3889, 0.3623, 0.2404], ["O", 0.7282, 0.9057, 0.3283], ["O", 0.4475, 0.8322, 0.0931], ["O", 0.0679, 0.9544, 0.7261], ["O", 0.2616, 0.5997, 0.7443], ["O", 0.654, 0.9441, 0.8627], ["Ti", 0.5925, 0.6902, 0.6256], ["O", 0.2905, 0.6894, 0.2886], ["Ti", 0.4154, 0.9935, 0.1258], ["Ti", 0.1502, 0.9534, 0.5729], ["O", 0.4331, 0.1989, 0.511], ["O", 0.4722, 0.0092, 0.9588], ["O", 0.9527, 0.5472, 0.5756], ["N", 0.6455, 0.662, 0.2252], ["Ti", 0.4535, 0.6898, 0.2012], ["Ti", 0.915, 0.0078, 0.074], ["O", 0.8695, 0.8581, 0.0742], ["O", 0.6324, 0.612, 0.4566], ["O", 0.656, 0.7733, 0.9912], ["O", 0.6796, 0.5113, 0.0127], ["Ti", 0.9136, 0.0227, 0.7352], ["O", 0.065, 0.0094, 0.1513], ["O", 0.3394, 0.1426, 0.0862], ["O", 0.0859, 0.8077, 0.9257], ["O", 0.1415, 0.2293, 0.0926], ["O", 0.0927, 0.167, 0.3471], ["Ti", 0.516, 0.4829, 0.9836], ["O", 0.0423, 0.5318, 0.3316], ["Ti", 0.6962, 0.0582, 0.2741], ["Ti", 0.1904, 0.1319, 0.2177], ["O", 0.4281, 0.6783, 0.5759], ["O", 0.932, 0.1752, 0.7425], ["O", 0.5178, 0.0411, 0.7018], ["Ti", 0.7354, 0.6468, 0.0693], ["O", 0.2723, 0.9686, 0.2215], ["O", 0.8575, 0.6908, 0.9324], ["N", 0.5349, 0.774, 0.762], ["O", 0.2771, 0.4186, 0.3918], ["O", 0.8874, 0.6221, 0.1449], ["O", 0.0996, 0.4459, 0.7117], ["O", 0.6212, 0.1219, 0.4182], ["Ti", 0.1191, 0.5981, 0.6428], ["Ti", 0.763, 0.2478, 0.7141], ["Ti", 0.4453, 0.0798, 0.3825], ["O", 0.8892, 0.001, 0.9057], ["O", 0.3889, 0.9582, 0.4618], ["O", 0.3819, 0.2207, 0.8475], ["O", 0.4554, 0.4703, 0.8347], ["O", 0.0665, 0.3003, 0.527], ["N", 0.4861, 0.791, 0.3398], ["O", 0.4612, 0.5319, 0.2667], ["O", 0.2091, 0.096, 0.5703], ["O", 0.7737, 0.4479, 0.3045], ["O", 0.7571, 0.0544, 0.6611], ["Ti", 0.1849, 0.8934, 0.8362], ["Ti", 0.9603, 0.3927, 0.6299], ["Ti", 0.9158, 0.4916, 0.2392], ["Zr", 0.3323, 0.7828, 0.4523], ["O", 0.7335, 0.6257, 0.6792], ["O", 0.968, 0.877, 0.307], ["O", 0.8232, 0.8449, 0.7412], ["O", 0.3052, 0.3475, 0.6247], ["N", 0.3255, 0.1944, 0.3134], ["O", 0.9768, 0.3852, 0.1376], ["Ti", 0.5777, 0.2623, 0.4917], ["Ti", 0.877, 0.9253, 0.4187], ["O", 0.198, 0.346, 0.9193], ["O", 0.5498, 0.3583, 0.3597], ["Ti", 0.7955, 0.8465, 0.9097], ["O", 0.8498, 0.0959, 0.3677], ["Ti", 0.1243, 0.8745, 0.2468], ["Zr", 0.2941, 0.4161, 0.7778], ["O", 0.2329, 0.4529, 0.1738], ["O", 0.8626, 0.7825, 0.5037], ["O", 0.1665, 0.872, 0.4202], ["O", 0.8521, 0.2696, 0.5429]]}, "structure_after_r2scan": {"lattice_angstrom": [[11.128, -0.217, 0.125], [-0.217, 11.386, -0.106], [0.125, -0.106, 11.138]], "sites_fractional": [["O", 0.0213, 0.7237, 0.6947], ["Ti", 0.1318, 0.4199, 0.0578], ["Ti", 0.5435, 0.1043, 0.8515], ["Zr", 0.2448, 0.259, 0.4909], ["Ti", 0.0173, 0.6974, 0.0168], ["Ti", 0.9666, 0.168, 0.4775], ["O", 0.9755, 0.01, 0.5398], ["O", 0.6356, 0.2979, 0.644], ["O", 0.0977, 0.7539, 0.1568], ["N", 0.5333, 0.0382, 0.2356], ["O", 0.4483, 0.6131, 0.0362], ["O", 0.6352, 0.8264, 0.5541], ["O", 0.4372, 0.3592, 0.0657], ["Ti", 0.6176, 0.5097, 0.323], ["O", 0.3386, 0.8318, 0.8775], ["Ti", 0.1888, 0.5528, 0.3377], ["Ti", 0.3551, 0.7481, 0.7283], ["Ti", 0.2831, 0.1917, 0.9591], ["Ti", 0.6398, 0.7589, 0.3618], ["Ti", 0.8668, 0.6999, 0.6315], ["O", 0.6822, 0.1896, 0.8513], ["O", 0.8481, 0.378, 0.7513], ["O", 0.7962, 0.0791, 0.1478], ["O", 0.2084, 0.0604, 0.8948], ["N", 0.2592, 0.8529, 0.6553], ["Ti", 0.6501, 0.9277, 0.6926], ["Ti", 0.5159, 0.8371, 0.9288], ["O", 0.0933, 0.5621, 0.986], ["O", 0.1889, 0.6304, 0.492], ["Zr", 0.3616, 0.3631, 0.23], ["O", 0.7225, 0.9094, 0.3352], ["O", 0.4486, 0.8223, 0.0965], ["O", 0.0713, 0.9567, 0.7276], ["O", 0.2498, 0.6152, 0.7434], ["O", 0.6581, 0.9377, 0.8651], ["Ti", 0.5848, 0.6877, 0.6234], ["O", 0.2906, 0.6844, 0.2891], ["Ti", 0.417, 0.9803, 0.1336], ["Ti", 0.151, 0.9545, 0.5722], ["O", 0.4261, 0.1948, 0.524], ["O", 0.4854, 0.9982, 0.9729], ["O", 0.9467, 0.5495, 0.5744], ["N", 0.6451, 0.6603, 0.2181], ["Ti", 0.4515, 0.6825, 0.1997], ["Ti", 0.9199, 0.0019, 0.0776], ["O", 0.868, 0.8542, 0.0752], ["O", 0.6278, 0.6099, 0.4506], ["O", 0.6593, 0.7642, 0.9856], ["O", 0.6706, 0.5074, 0.0043], ["Ti", 0.9167, 0.0201, 0.7354], ["O", 0.0752, 0.0171, 0.1432], ["O", 0.3334, 0.1155, 0.0896], ["O", 0.0909, 0.8169, 0.9262], ["O", 0.1981, 0.2693, 0.1318], ["O", 0.0918, 0.165, 0.3532], ["Ti", 0.5041, 0.481, 0.9767], ["O", 0.0274, 0.5321, 0.3251], ["Ti", 0.6971, 0.0595, 0.2821], ["Ti", 0.1981, 0.1347, 0.2236], ["O", 0.4196, 0.686, 0.5743], ["O", 0.9384, 0.1707, 0.7375], ["O", 0.5266, 0.0285, 0.7076], ["Ti", 0.7335, 0.6399, 0.0627], ["O", 0.273, 0.9633, 0.2346], ["O", 0.8651, 0.692, 0.9257], ["N", 0.5335, 0.7662, 0.7653], ["O", 0.2553, 0.4161, 0.3833], ["O", 0.8886, 0.613, 0.1311], ["O", 0.0923, 0.4573, 0.7114], ["O", 0.6176, 0.1366, 0.4179], ["Ti", 0.109, 0.6078, 0.6395], ["Ti", 0.7702, 0.2404, 0.7153], ["Ti", 0.4433, 0.0826, 0.3872], ["O", 0.8932, 0.996, 0.9079], ["O", 0.3858, 0.9562, 0.4596], ["O", 0.4157, 0.2027, 0.8651], ["O", 0.4418, 0.4762, 0.8292], ["O", 0.068, 0.3012, 0.535], ["N", 0.4872, 0.7829, 0.3393], ["O", 0.4602, 0.5219, 0.2553], ["O", 0.2022, 0.1002, 0.5656], ["O", 0.7642, 0.4445, 0.284], ["O", 0.7634, 0.0468, 0.658], ["Ti", 0.191, 0.9091, 0.8363], ["Ti", 0.9554, 0.3966, 0.6266], ["Ti", 0.9111, 0.4851, 0.2224], ["Zr", 0.3286, 0.7824, 0.4496], ["O", 0.7261, 0.6245, 0.6708], ["O", 0.9619, 0.8967, 0.2987], ["O", 0.8217, 0.8432, 0.7367], ["O", 0.3058, 0.36, 0.6266], ["N", 0.3305, 0.1945, 0.3194], ["O", 0.9832, 0.382, 0.1196], ["Ti", 0.5694, 0.2673, 0.5028], ["Ti", 0.8728, 0.927, 0.4219], ["O", 0.2052, 0.3414, 0.9185], ["O", 0.5392, 0.3684, 0.3798], ["Ti", 0.8004, 0.8405, 0.9092], ["O", 0.8471, 0.0951, 0.3836], ["Ti", 0.1209, 0.8798, 0.2487], ["Zr", 0.2739, 0.4383, 0.774], ["O", 0.2305, 0.4869, 0.1707], ["O", 0.8595, 0.779, 0.4926], ["O", 0.1578, 0.8659, 0.422], ["O", 0.8531, 0.2715, 0.5464]]}, "run_times": ["r²SCAN and HSE06 on the channel's crystal in our DFT code (8 atoms): 40 s on 16 vCPUs (AMD EPYC).", "melt and quench of the insulator on the channel with PET-MAD, 10 runs (225 atoms): 914 to 1,251 s each on 16 vCPUs (AMD EPYC, Intel Xeon).", "r²SCAN relaxation of the stack in our DFT code, 10 runs (225 atoms): 225 to 494 s each on 16 vCPUs (AMD EPYC, Intel Xeon).", "melt, quench and vibrations of the glass with PET-MAD, on its energy's gradient, 6 runs (105 atoms): 3,955 to 4,458 s each on 4 vCPUs (AMD EPYC).", "r²SCAN relaxation of the glass in our DFT code, 6 runs (105 atoms): 300 to 602 s each on 16 vCPUs (AMD EPYC).", "levels of the glass in our DFT code, once with HSE06 and twice with dielectric-dependent PBE0, 6 runs (105 atoms): 287 to 368 s each on 16 vCPUs (AMD EPYC)."]}